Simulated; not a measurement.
{"stack_from_the_bottom_up": "NiSi(010) | about 15 O atoms per nm² | NiSi(010)", "subject": "The electrical resistance and the adhesion of a join that holds foreign atoms, such as an etch, a precursor or the air leaves, as at the floor of a via in a chip's wiring.", "series": ["Conductors on both sides of about 15 O atoms per nm² (what changes is the conductor)", "O between two crystals of NiSi(010) (what changes is its amount)"], "method": {"structure": "Plane-wave PAW r²SCAN in our DFT code, at 0 K, with a smooth cutoff centred on 540 eV and no spin–orbit coupling. The slab has 133 atoms and 57 Å², with vacuum beyond it and a dipole correction. Its crystals share one plane lattice, at which each bulk was relaxed along the normal. Each lead's outer planes keep that bulk's spacing, and the upper ones move as one block. The rest was relaxed with 14 k-points in the plane and 0.2 eV of Gaussian smearing, without spin.", "search": "The learned potentials PET-MAD-XS and PET-MAD proposed forms, in 3,690 relaxations and short anneals. Those varied each crystal's translation and twin, the foreign atoms' places, those of a compound's unlike atoms, and the number of each lead's atoms at its face (by whole formula units), which come from or go to its bulk. The first, independent searches ended 0.14, 0.23, 0.50 and 0.57 J/m² over PET-MAD's lowest, and others went on from their forms, so a lower one may well exist. r²SCAN relaxed 12 forms, and the lowest that kept both leads' crystals whole is given, whose start PET-MAD had put 0.03 J/m² over its own. The faces, their orientation and the repeat were chosen, and the foreign atoms were kept at the join and from forming a gas's molecules, so their loss wasn't tried.", "resistance": "Landauer transmission at zero bias between two semi-infinite perfect crystals, from plane-wave PAW DFT in our DFT code, in r²SCAN, PBEsol and LAK (the meta-GGA of Lebeda, Aschebrock and Kümmel), all on one structure. The junction's potential comes from a slab of 229 atoms, with about 15 Å or more of each crystal, k-points that span 38 Å or more, a Gaussian smearing of 0.1 eV and no search for lower electronic states. Each crystal's potential comes from a bulk run of its own. The plane waves fade out smoothly around 540 eV in r²SCAN, 510 eV in PBEsol and 570 eV in LAK. The conductance per area, G, is averaged over the electrons' energies at 300 K, with the atoms at rest, and is summed over 716 inequivalent k-points in r²SCAN, which the program refined. With G₁ and G₂ the perfect crystals' ballistic conductances, the specific resistance is 1/G − (1/G₁ + 1/G₂)/2, a formula that takes the arriving electrons' directions to be randomised. 1 fΩ m² is 10⁻¹⁵ Ω m².", "adhesion": "The work of separation is the least that was found for a cut at the join, with the foreign atoms free to take any place on either face, so a fast crack may need more. The leads' atoms only relax after each such move, though that can rebuild a face. None comes from or goes to the bulk on parting, so the faces keep any vacancies of the join. The potentials relaxed 749 partings, and r²SCAN their best 3. Those came from two independent searches, whose works differed by 0.05 J/m² (5.7%). They tried other places for the foreign atoms only in cuts that ran among them or within about a plane of the nearest, though then from any depth, and only relaxed the other cuts. Each half keeps the stack's plane lattice, and was shaken and relaxed by r²SCAN, with no other search for reconstructions. The energies are single points with 30 k-points and 0.15 eV of smearing, extrapolated to none, each with a search for lower electronic states, which tries other magnetic orders in r²SCAN only. PBEsol and RPBE use r²SCAN's structures, scaled evenly to their own mean volume of the two leads."}, "checks_and_errors": {"resistance": "This method missed its lab check. On sharp joins of 27 pairs of elemental metals, the main method differed from the resistances measured in cold, mostly sputtered multilayers by a factor of 1.8 on average, with 16 too high, and several off by over threefold. A magnet counted by a quarter of the sum of its two spins' resistances. Without the 4 pairs that mix most in those samples the mean factor was 1.6. Where two pairs' measurements differ by over 75%, it ordered them rightly 83% of the time. Through a layer of h-BN it was many orders of magnitude under the one measurement, whose transferred sheet may not have been in clean contact. We found no usable measurement for a conducting liner, a residue or a compound's join. As a second code, SIESTA with TBtrans repeated 88 of our smaller junctions in PBEsol, on the same structures and by the same formula. Of those, 53 had a liner or residue, and 81 were drawn at random. It gave no result on 2 more. It hadn't finished 2 more. Our DFT code's whole resistance differed from SIESTA's by a median 1.9%, and by at most 17%.", "adhesion": "Works of adhesion missed our lab check, on 12 similar pairs, nearly all with Cu. Clean cells at 0 K differed from the measurements, most of which were made hot, by 99% of their size on average (10 too high).", "our_tests_of_these_stacks": "In 12 stacks, longer leads with refined k-points moved the resistance by under 4%, but by 9% through graphene. In eight, denser k-points moved the work by under 1%. The structure is far less sure. Nearly tied forms have differed twofold in resistance. In ten such joins a repeat of 1.6 to 2 times the area, with nearly the same amount, changed the resistance by a median 11% and by up to 33%. It changed the work by a median 11% and by up to 43%, except that the weakest join's doubled. Those changes include any misses of the searches. In 12 drawn at random, a search of twice the effort from another seed ended over 0.01 J/m² lower twice and higher twice, by up to 0.09 J/m² (about 4% of a typical work). ", "limits": "A join with foreign atoms is in the lowest form that was found with the conductors' faces free to rearrange, and not as a process would leave it. Leads of one conductor are aligned or twinned, so their clean join has no ordinary grain boundary and little or no resistance, whereas two conductors' has its own. The repeat is too small for wide islands. Semilocal functionals can make an oxide or a halide conduct too well."}, "layers_in_r²SCAN": {"lower NiSi": {"crystal": "MnP type", "axes_of_its_indices_A": [5.1, 3.3, 5.6], "surface_cells": 2, "principal_strains_in_the_plane_percent": [0.0, 0.0], "strain_along_the_normal_percent": 0.0}, "O": {"atoms": {"O": 9}, "atoms_per_nm2": 15.8, "range_of_their_heights_A": 2.27}, "upper NiSi": {"crystal": "MnP type", "axes_of_its_indices_A": [5.1, 3.3, 5.6], "surface_cells": 2, "principal_strains_in_the_plane_percent": [0.0, 0.0], "strain_along_the_normal_percent": 0.0, "least_angle_between_its_closest_rows_and_those_of_the_crystal_below_deg": 0}, "the_conductor's_atoms_at_the_join_beyond_two_perfect_faces": 12}, "resistance": {"by_method": {"r²SCAN": {"specific_resistance_fOhm_m2": 46.6, "conductance_per_fOhm_m2": 0.02066, "perfect_crystal's_ballistic_conductance_per_fOhm_m2": 0.563, "percent_of_channels_reflected": 96.3, "program's_estimate_of_the_k_sum's_error_in_the_conductance_percent": 1.0}, "PBEsol": {"specific_resistance_fOhm_m2": 37.4, "conductance_per_fOhm_m2": 0.02556, "perfect_crystal's_ballistic_conductance_per_fOhm_m2": 0.573, "percent_of_channels_reflected": 95.5, "program's_estimate_of_the_k_sum's_error_in_the_conductance_percent": 1.0}, "LAK": {"specific_resistance_fOhm_m2": 52.2, "conductance_per_fOhm_m2": 0.01853, "perfect_crystal's_ballistic_conductance_per_fOhm_m2": 0.558, "percent_of_channels_reflected": 96.7, "program's_estimate_of_the_k_sum's_error_in_the_conductance_percent": 1.0}}, "range_across_methods_as_percent_of_their_mean": 32.6, "what_it_adds_to_a_via_of_10_by_10_nm_in_r²SCAN_ohm": 466}, "adhesion": {"the weakest cut": {"work_of_separation_J_m2": {"r²SCAN": 0.86, "PBEsol": 0.87, "RPBE": 0.55}, "O_atoms_on_each_half": {"lower": 9, "upper": 0}, "outer_layers_of_each_relaxed_half_ending_at_its_face": {"lower": "6 Ni + 4 Si (over 1.0 Å) / 3 O + 1 Si / 6 O + 4 Si (over 1.1 Å)", "upper": "5 Ni + 4 Si (over 0.7 Å) / 7 Ni + 5 Si (over 1.3 Å)"}, "work_functions_of_the_parted_faces_in_r²SCAN_eV": {"lower half": 5.38, "upper half": 4.74}}}, "the_last_work_in_two_codes_by_r²SCAN_on_the_relaxation's_k_points_J_m2": {"VASP": 0.89, "our DFT code": 0.86}, "other_low_forms": [{"r²SCAN_energy_over_the_given_form_J_m2": 0.01, "r²SCAN_specific_resistance_fOhm_m2": 38.9}, {"r²SCAN_energy_over_the_given_form_J_m2": 0.014, "the_conductor's_atoms_at_the_join_beyond_two_perfect_faces": 10, "r²SCAN_specific_resistance_fOhm_m2": 29.4}], "with_copper_for_comparison": {"Cu(111) | about 15 O atoms per nm² | Cu(111)": {"specific_resistance_fOhm_m2": {"r²SCAN": 2.24, "PBEsol": 2.09, "LAK": 2.35}, "work_of_separation_J_m2": {"r²SCAN": 0.81, "PBEsol": 0.86}, "notes": ["On parting, 12 Cu of the leads moved by over 1 Å (up to 3.9), and the work includes whatever that rebuilding gains."]}}, "bonds_and_charges_in_r²SCAN": {"O": {"its_atoms": {"O": {"atoms": 9, "mean_bader_charge_e": -1.69}}, "their_neighbours": {"O-O": {"shortest_A": 2.51}, "O-Si": {"shortest_A": 1.59, "within_2.12_A": {"for_each_atom": 2.1, "mean_A": 1.66}}, "O-Ni": {"shortest_A": 2.97}}, "the_leads'_atoms_within_its_range_of_heights": {"Si": {"atoms": 4, "mean_bader_charge_e": 2.72}}, "the_leads'_atoms_that_it_touches_beyond_that_range": {"Si": {"atoms": 5, "mean_bader_charge_e": 1.42}}}, "the leads' deeper relaxed planes": {"lower NiSi": {"Si": {"atoms": 12, "mean_bader_charge_e": 0.55}, "Ni": {"atoms": 12, "mean_bader_charge_e": -0.51}}, "upper NiSi": {"Ni": {"atoms": 13, "mean_bader_charge_e": -0.48}, "Si": {"atoms": 12, "mean_bader_charge_e": 0.56}}}, "net_bader_charge_e_per_nm2": {"O": -26.7}}, "notes": ["From the bottom up, the repeat's layers of atoms around the O are 4 Ni + 4 Si / 6 Ni + 4 Si (over 0.8 Å) / 9 O + 4 Si (over 2.3 Å) / 1 Si / 2 Si / 7 Ni + 3 Si (over 0.7 Å) / 5 Ni + 4 Si (over 0.8 Å), with 1.8, 2.7, 1.7, 0.7, 1.3 and 1.9 Å between their mean heights. One plane there is crossed by no bond of under 2.6 Å between the leads' atoms.", "On parting, 4 Si of the leads moved by over 1 Å (up to 3.6), and the work includes whatever that rebuilding gains."], "structure": {"about": "The relaxed slab. Its first 24 atoms and its next 24 are perfect crystal, which the lower and the upper lead continue.", "cell_A": [[7.5598, 0.0, 0.0], [0.6486, 7.5319, 0.0], [0.0, 0.0, 41.0]], "atoms_A": [["Si", 5.684, 3.922, 9.844], ["Si", 1.579, 0.156, 9.844], ["Si", 6.043, 0.783, 9.844], ["Si", 2.587, 4.549, 9.844], ["Ni", 2.607, 2.285, 9.844], ["Ni", 6.711, 6.051, 9.844], ["Ni", 4.482, 7.474, 9.844], ["Ni", 0.377, 3.708, 9.844], ["Si", 4.124, 1.502, 8.172], ["Si", 0.668, 5.268, 8.172], ["Si", 5.132, 5.896, 8.172], ["Si", 1.027, 2.13, 8.172], ["Ni", 6.333, 2.343, 8.172], ["Ni", 2.878, 6.109, 8.172], ["Ni", 0.0, 0.0, 8.172], ["Ni", 4.104, 3.766, 8.172], ["Si", 5.684, 3.922, 6.5], ["Si", 1.579, 0.156, 6.5], ["Si", 6.043, 0.783, 6.5], ["Si", 2.587, 4.549, 6.5], ["Ni", 2.607, 2.285, 6.5], ["Ni", 6.711, 6.051, 6.5], ["Ni", 4.482, 7.474, 6.5], ["Ni", 0.377, 3.708, 6.5], ["Ni", 4.184, 4.656, 30.035], ["Ni", 0.08, 0.89, 30.035], ["Ni", 5.41, 2.312, 30.035], ["Ni", 1.955, 6.078, 30.035], ["Si", 7.261, 6.292, 30.035], ["Si", 3.156, 2.526, 30.035], ["Si", 7.62, 3.153, 30.035], ["Si", 4.164, 6.919, 30.035], ["Ni", 7.911, 4.713, 31.707], ["Ni", 3.806, 0.947, 31.707], ["Ni", 1.577, 2.37, 31.707], ["Ni", 5.681, 6.136, 31.707], ["Si", 5.701, 3.873, 31.707], ["Si", 1.596, 0.107, 31.707], ["Si", 6.06, 0.734, 31.707], ["Si", 2.604, 4.5, 31.707], ["Ni", 4.184, 4.656, 33.379], ["Ni", 0.08, 0.89, 33.379], ["Ni", 5.41, 2.312, 33.379], ["Ni", 1.955, 6.078, 33.379], ["Si", 7.261, 6.292, 33.379], ["Si", 3.156, 2.526, 33.379], ["Si", 7.62, 3.153, 33.379], ["Si", 4.164, 6.919, 33.379], ["Si", 2.759, 4.166, 16.837], ["Si", 1.48, 0.015, 16.719], ["Si", 5.963, 0.736, 16.475], ["Si", 1.23, 2.563, 18.7], ["Ni", 2.518, 2.052, 16.343], ["Ni", 6.712, 6.105, 16.216], ["Ni", 4.467, 7.471, 16.453], ["Ni", 4.647, 5.162, 16.982], ["Si", 4.132, 1.483, 14.802], ["Si", 0.64, 5.23, 14.872], ["Si", 5.024, 5.918, 14.773], ["Si", 0.991, 2.15, 14.706], ["Ni", 6.295, 2.366, 14.774], ["Ni", 2.753, 5.926, 15.183], ["Ni", 0.037, 0.018, 14.917], ["Ni", 4.099, 3.766, 14.842], ["Si", 5.663, 3.933, 13.188], ["Si", 1.58, 0.08, 13.246], ["Si", 6.04, 0.775, 13.172], ["Si", 2.601, 4.556, 13.25], ["Ni", 2.625, 2.28, 13.157], ["Ni", 6.693, 6.056, 13.173], ["Ni", 4.477, 7.471, 13.109], ["Ni", 0.366, 3.728, 13.17], ["Si", 4.142, 1.521, 11.486], ["Si", 0.67, 5.276, 11.512], ["Si", 5.122, 5.888, 11.499], ["Si", 1.029, 2.115, 11.514], ["Ni", 6.337, 2.358, 11.503], ["Ni", 2.86, 6.105, 11.533], ["Ni", -0.001, 0.002, 11.515], ["Ni", 4.093, 3.776, 11.507], ["Ni", 4.358, 4.759, 23.209], ["Ni", 7.174, 2.207, 24.464], ["Ni", 6.66, 3.894, 22.772], ["Ni", 1.62, 3.739, 22.978], ["Si", 7.428, 0.373, 22.766], ["Si", 3.557, 2.69, 23.453], ["Si", 0.548, 5.371, 21.914], ["Si", 4.332, 7.048, 23.126], ["Ni", 7.884, 4.751, 24.983], ["Ni", 3.768, 0.945, 25.054], ["Ni", 1.819, 2.516, 25.156], ["Ni", 5.477, 6.088, 25.231], ["Si", 5.663, 3.889, 24.914], ["Si", 1.531, 0.246, 25.029], ["Si", 5.962, 0.477, 25.027], ["Si", 2.71, 4.65, 24.932], ["Ni", 4.182, 4.656, 26.768], ["Ni", 7.609, 0.868, 26.684], ["Ni", 5.48, 2.313, 26.633], ["Ni", 1.937, 6.092, 26.631], ["Si", 7.241, 6.228, 26.671], ["Si", 3.262, 2.553, 26.778], ["Si", 7.685, 3.173, 26.637], ["Si", 4.082, 6.962, 26.751], ["Ni", 7.907, 4.717, 28.358], ["Ni", 3.808, 0.954, 28.406], ["Ni", 1.573, 2.379, 28.362], ["Ni", 5.682, 6.134, 28.366], ["Si", 5.724, 3.846, 28.342], ["Si", 1.56, 0.106, 28.349], ["Si", 6.056, 0.736, 28.355], ["Si", 2.591, 4.519, 28.372], ["O", 4.584, 0.163, 19.395], ["Ni", 2.098, 6.235, 23.361], ["Ni", 6.573, 6.358, 23.172], ["Si", 4.711, 6.169, 19.028], ["O", 3.24, 6.066, 19.803], ["Si", 4.196, 1.735, 19.079], ["Ni", 2.004, 1.145, 22.952], ["Ni", 5.262, 1.264, 22.996], ["Ni", 4.791, 2.516, 17.04], ["O", 1.441, 6.854, 18.07], ["Si", 1.803, 5.77, 19.193], ["Si", 0.369, 2.417, 21.676], ["O", 2.567, 1.85, 19.311], ["O", 0.29, 2.612, 20.034], ["Si", 5.273, 4.001, 21.102], ["O", 5.563, 5.13, 19.975], ["O", 1.804, 4.268, 18.406], ["O", 0.684, 5.692, 20.316], ["O", 4.795, 2.632, 20.344], ["Ni", 7.706, 2.062, 16.827], ["Si", 6.496, 3.933, 16.585]]}, "run_times": ["r²SCAN relaxation of a bulk crystal, in our DFT code (8 atoms): 35 s on 16 vCPUs (AMD EPYC).", "r²SCAN relaxation of the bulk crystals on their common plane lattice, in our DFT code (8 atoms): 39 s on 16 vCPUs (AMD EPYC).", "search for the stack's forms with the learned potentials PET-MAD-XS and PET-MAD, 13 runs (121 to 133 atoms): 1,760 to 7,575 s each on 16 vCPUs (AMD EPYC).", "r²SCAN relaxation of the stack, in our DFT code, 11 runs (129 to 135 atoms): 19 to 49 s each on one H200.", "r²SCAN single point of a strained bulk crystal, in our DFT code (8 atoms): 70 s on 16 vCPUs (AMD EPYC).", "r²SCAN relaxation of the stack, in our DFT code (133 atoms): 36 s on one H100.", "r²SCAN single point, in our DFT code (133 atoms): 59 s on one H100.", "r²SCAN single point, in our DFT code, 4 runs (61 to 133 atoms): 29 to 62 s each on one H200.", "search for the weakest cut with the learned potentials PET-MAD-XS and PET-MAD, 2 runs (133 atoms): 565 to 738 s each on 16 vCPUs (Intel Xeon).", "r²SCAN relaxation of one of the parted halves, in our DFT code, 6 runs (61 to 72 atoms): 12 to 22 s each on one H200.", "PBEsol relaxation of a bulk crystal, in our DFT code (8 atoms): 40 s on 16 vCPUs (AMD EPYC).", "PBEsol single point, in our DFT code, 3 runs (61 to 133 atoms): 20 to 34 s each on one H200.", "RPBE relaxation of a bulk crystal, in our DFT code (8 atoms): 20 s on 16 vCPUs (AMD EPYC).", "RPBE single point, in our DFT code, 3 runs (61 to 133 atoms): 18 to 39 s each on one H200.", "r²SCAN transmission in our DFT code, 4 runs (227 to 229 atoms): 89 to 451 s each on one H200.", "PBEsol transmission in our DFT code, 2 runs (229 atoms): 79 to 252 s each on one H200.", "LAK transmission in our DFT code, 2 runs (229 atoms): 135 to 630 s each on one H200."]}